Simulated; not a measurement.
{"formula": "BiInSn2Se5", "space_group": "Cmc2_1", "property": "electric field gradients and quadrupole couplings", "method": {"name": "r²SCAN+rVV10", "program": "dft", "known_error": "In our tests on 74 crystals, 83 quadrupole couplings of various elements lay typically 10% from the measured ones, and within 25% four times in five, though small ones can be far off."}, "notes": ["The gradients are for atoms at rest. Vzz is the tensor's principal value of largest size. A coupling is the size of eQVzz/h, for the isotope's tabulated quadrupole moment Q (Stone, IAEA, INDC(NDS)-0833, 2021, and for Bi arXiv:2503.19488). A site's number counts its element's sites in the structure's order. The gradients are calculated with harder PAW data than usual, which can change the gradients at elements other than Bi by about a tenth.", "Spin–orbit coupling is left out, which can move the gradients at and beside Bi, In and Sn. In our tests it moved some heavy elements' by next to nothing, and Bi's in Bi₂Se₃ by over half.", "The remaining notes are on the crystal's structure and ground state.", "Without spin–orbit coupling, the gap in r²SCAN+rVV10 of a compound of Pb, Bi or Po can be far wider than the real one, as it is in PbTe and Bi₂Te₃.", "With spin–orbit coupling a gap in r²SCAN+rVV10 is usually too narrow, so it needn't be nearer the real one than the gap without."], "caution": "Some of these results are doubtful; see the notes after them.", "values": {"sites": {"Bi": {"Vzz_1e21_V_per_m2": 2.99, "asymmetry": 0.63, "Vzz_axis": "at 56° to its shortest bond (to Se)", "isotope": "209Bi", "quadrupole_coupling_size_MHz": 30.5, "highest_NQR_line_MHz": 4.92}, "In": {"Vzz_1e21_V_per_m2": -6.55, "asymmetry": 0.91, "isotope": "115In", "quadrupole_coupling_size_MHz": 122, "highest_NQR_line_MHz": 18.9}, "Sn1": {"Vzz_1e21_V_per_m2": 15.7, "asymmetry": 0.34}, "Sn2": {"Vzz_1e21_V_per_m2": -10.5, "asymmetry": 0.41}, "Se1": {"Vzz_1e21_V_per_m2": -10.6, "asymmetry": 0.87}, "Se2": {"Vzz_1e21_V_per_m2": -5.63, "asymmetry": 0.06}, "Se3": {"Vzz_1e21_V_per_m2": -3.03, "asymmetry": 0.62}, "Se4": {"Vzz_1e21_V_per_m2": -2.59, "asymmetry": 0.1}, "Se5": {"Vzz_1e21_V_per_m2": 10.7, "asymmetry": 0.65}}}, "structure": {"cell": {"a": 4.088, "b": 18.462, "c": 13.318}, "sites": [["Bi", "4a", 0, 0.2007, 0], ["In", "4a", 0, 0.4545, 0.4041], ["Sn", "4a", 0, 0.1284, 0.2946], ["Sn", "4a", 0, 0.1374, 0.6451], ["Se", "4a", 0, 0.0351, 0.0236], ["Se", "4a", 0, 0.2902, 0.6595], ["Se", "4a", 0, 0.3172, 0.3458], ["Se", "4a", 0, 0.3547, 0.9999], ["Se", "4a", 0, 0.4714, 0.7431]], "relaxed_in": "r²SCAN+rVV10", "starting_structure": "a calculated one from the Alexandria database"}, "ground_state": {"method": "r²SCAN+rVV10", "program": "dft", "energy_above_hull_meV_per_atom": 29, "magnetic_order": "none"}, "notes_on_the_results": {"notes": ["By Löwdin's projections, Bi's p orbital along the axis of Vzz holds 0.76 electrons, and the two across it 0.76 each on average. These counts move charge from anions to cations, so they compare only between sites with like neighbours, and to about 0.03 electron. In our tests an imbalance of under 0.2 electron followed the gradient poorly.", "Where the asymmetry is near 1, Vzz's sign and axis say little.", "The remaining notes are on the crystal's structure and ground state.", "The ground state's band edges weren't searched for again with spin–orbit coupling, so its gap with that may be too wide."]}, "run_times": {"this_property": ["r²SCAN+rVV10 single point with electric field gradients (18 atoms, 80 k-points, 800 eV cutoff): 64 s on 16 vCPUs (AMD EPYC).", "r²SCAN+rVV10 single point (18 atoms, 80 k-points): 28 s on 16 vCPUs (AMD EPYC).", "Together these used 25 vCPU-minutes."]}}